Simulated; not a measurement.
{"film": "amorphous InGaZnO₄ of low density (5.24 g/cm³)", "defect": "one added H", "series": "Added H atoms in amorphous InGaZnO₄ of low density (5.24 g/cm³), from site to site", "method": "Plane-wave PAW DFT in our DFT code, at the one k-point (¼, ¼, ¼) and at the film's own fixed lattice. r²SCAN found the structures, with the middle of a smooth cutoff at 330 eV in the searches and then at 540 eV. HSE06, DD-PBE0 and HISS are single points at those structures, at 510 eV. DD-PBE0 has 1/ε∞ = 0.307 of exact exchange, by the film's calculated ε∞, and HISS is a double range-separated hybrid. An even number of electrons was relaxed without spin, and then tested for a lower magnetic state in r²SCAN, but in the hybrids only at saddles with a narrow gap. \"HSE06, relaxed\" is no single point, but has each structure converged again in HSE06. At each charge DFT relaxed starting structures about the site, and for a full shell that stayed there a learned potential proposed more. The lowest form at the site was taken, which needn't be the lowest in the cell. Where hops were searched, it then settled, step by step, into any lower minimum that it reaches with its electrons kept, either over less than 0.2 eV or, if that minimum is no hop away, by a way no higher than its lowest hop. Values are for the settled form unless they say otherwise. H was searched throughout one sphere, of radius 3.5 Å about an O, so its forms lie at different places. At +1 it's a hydroxyl. At −1 it was searched as H⁻ on metal, and separately as a hydroxyl beside two electrons that metals trap within 4.2 Å of the H, and a level takes the lower of those in each method unless it says otherwise. That second search mostly began by drawing two metals together as the O between them made way. It had no learned potential, hops or settling, so how fast its form arises is unknown, and charge 0 wasn't started from it. A formation energy has the Fermi level at the conduction edge, counts O from ½O₂ and H from ½H₂ at rest, and has Kumagai and Oba's correction for a charge's images. A level (q/q′) is the Fermi level at which those charges tie. Levels are counted from the same method's conduction edge in the perfect cell, with its atoms at rest, so a negative one is in the gap and a positive one in the band. That edge is at Γ, from a 2×2×2 mesh. Electrons that spread over more than a quarter of the atoms are the band's, and give no value. Atoms' shares and charges, lengths and harmonic wavenumbers are r²SCAN's. A free energy adds the ideal gas and three modes for each atom that comes or goes, and no other change in the film's vibrations or edges. To see whether the glass itself had relaxed, each full shell's form was undone, with any missing O put back in the best of up to 25 holes. A form one hop away wasn't, and may include such a gain. It's the end of one of the lowest few hops, and others may end lower. In, Ga and Zn count as bonded to O within 2.65, 2.35 and 2.5 Å, and to H within 2.45, 2.2 and 2.25. A bond to O is broken or made if it passes that by 0.15 Å on both sides. Coordinates are in Å from the O, the vacant site, the H or the middle of two H.", "film's_making": "The film is modelled by 8 cubic, periodic and stoichiometric cells of 168 atoms, with no surface and no hydrogen of their own. A learned potential cooled each from a melt, at 10 K/ps from 1,900 to 700 K, in a swollen box that it then released, which left it less dense, with wider voids. r²SCAN relaxed the cells to zero pressure, though a cube keeps a shear stress of about 1 GPa, and aged them: it put a vacancy (neutral, and +2) or a proton at each O, or a hydride beside each metal atom, relaxed, undid that and relaxed again, and kept any form that was over 0.04 eV lower with no O–O or metal–metal bond. A wider search can still find lower ones. A sputtered or ALD film isn't made so, and its structure may differ.", "known_errors": "At 34 sites r²SCAN's search was repeated with twice the effort and another seed. Of their 60 forms, 49 kept their energy within 0.05 eV. Seven came out lower, by up to 0.4 eV (about 30% of r²SCAN's gap), and four higher, by up to 0.75. Forms in five compositions were relaxed again in cells eight times as large, in r²SCAN at the lower cutoff and with no new search. Some bare vacancies then gave their electrons to the band, and fell by 0.4 to 1.5 eV (30% of r²SCAN's gap or more), so the small cell can hold forms that a film wouldn't. They were all three neutral ones whose filled level lay within 0.3 eV of the conduction edge, three of 13 from there to 0.7, and seven of nine at +1 within 0.6, but none of 13 deeper forms. With electrons kept at the defect, 39 levels moved by 0.05 eV (root mean square; 4% of that gap), and 81 formation energies by 0.06, but 20 others, in which more than five atoms move over 0.5 Å, by 0.18 (15%). At the same structures, 16 r²SCAN levels differed in VASP by 0.04 eV, and 40 formation energies by 0.07 (root mean squares; 3 and 5% of the gap). From each method's conduction edge, 29 levels lay on average 0.57 eV higher in r²SCAN than in the RPA with G₀W₀'s edge, and 0.40 higher in HSE06 (19 and 14% of G₀W₀'s gap). DD-PBE0's and HISS's differed from the RPA's by 2 and 5% of it (root mean squares), though their gaps are 17% wider. Those tests were made before the hydroxyl was searched at −1. With about twice the starts its energy stayed within 0.05 eV at 17 of 24 sites, fell at six, by up to 0.3 eV (about 25% of r²SCAN's gap), and rose at one, by 0.4. A site then also starts from the whole cell's other minima, which lowered about one in eight, by a median of 0.3 eV and up to 1.2. Others may be missed by as much. In cells eight times as large, 20 forms with two electrons trapped beside one H were relaxed again too. Five of the nine whose filled level lay over r²SCAN's conduction edge or within 0.3 eV of it gave them to the band, but none of 11 deeper ones. With their electrons kept, their levels moved by 0.05 eV (root mean square; 3% of r²SCAN's gap). With the hydroxyl, 13 r²SCAN levels differed in VASP by 0.02 eV (2% of the gap), and 11 lay on average 0.57 eV over the RPA's, HSE06's 0.36 over, DD-PBE0's 0.04 under and HISS's 0.06 over (19, 12, 1 and 2% of G₀W₀'s gap). The correction for images puts its whole charge at the H, which by a model of two point charges lowers its level by about 0.02 eV.", "lab_check": "We found no measured thermodynamic level or formation energy of this defect in an amorphous film, so those and their trends with composition are unchecked. r²SCAN and HSE06 make H a shallow donor in crystalline ZnO, In₂O₃ and β-Ga₂O₃, as H or muonium is observed to be, while DD-PBE0 and HISS put its (+1/−1) level 0.3 eV under β-Ga₂O₃'s conduction edge. In dense amorphous InGaZnO₄ each method makes the lowest H⁺ stabler than the lowest H⁻ up to the conduction edge, in all eight cells, and in HSE06 no neutral atom was stable at any of 58 sites, as measured carriers and muons imply. A hydroxyl beside two trapped electrons, which was searched after that check, is stabler than the cell's lowest H⁺ at the edge in one of them in DD-PBE0 and HISS, and in none in r²SCAN or HSE06. With no bar set, H⁻'s filled level there (at the 50 or so sites where it stood out from the valence band) was on average 27% shallower in HSE06 than a measured state that grows with H but may be OH's, and 3 to 6% deeper in HISS and DD-PBE0. Five of hydrogen's harmonic wavenumbers in crystalline ZnO and In₂O₃ were 5.3% from measured ones in r²SCAN (root mean square, with the stretches' anharmonicity taken out), which just misses our bar of 5%. HSE06's gap of amorphous InGaZnO₄ is 21% under measured ones, and DD-PBE0's and HISS's are 8 to 9% over.", "cell": {"atoms": "In24 Ga24 Zn24 O96", "side_Å": 13.43, "film's_density_g/cm³": 5.24}, "site": "cell 7, site 102, an O that was chosen at random, apart from its cell's others", "cell's_gap_eV": {"r²SCAN": 1.35, "HSE06": 2.48, "DD-PBE0": 3.72, "HISS": 3.36, "HSE06, relaxed": 2.5}, "calculated_static_permittivity_in_the_correction": 10.0, "charges": [{"charge": "+1", "starting_structures": "51, of which 15 went to another place or bonding", "hydrogen_is": "a hydroxyl", "hydrogen": [{"nearest_O_Å": 0.996, "next_O_Å": 1.6, "between_those_O_Å": 2.59, "nearest_O's_metals": "In at 2.02 Å (4 O), In at 2.12 Å (5 O)", "Bader_charge_e": 0.62}], "from_the_chosen_site_Å": 3.95, "film's_change": {"furthest_move": "Zn by 0.93 Å", "move_over_0.5_Å": "1 Zn", "bonds_broken": "1 Zn–O", "bonds_made": "1 Zn–O"}, "atoms_within_3.5_Å_xyz": "H 0.00 0.00 0.00; O 0.75 0.05 0.65; O -1.07 0.03 -1.19; Zn -0.91 -1.99 -0.89; In 2.21 1.09 -0.29; In -1.93 1.78 -0.45; In 0.55 -1.35 2.24; O -0.66 -2.48 0.95; O -0.38 2.85 0.47; O 0.40 -2.46 -2.16; O 2.59 0.16 -2.10; O -0.51 -0.08 3.44", "H's_wavenumbers_cm⁻¹": [3046, 1194, 859], "formation_energy_eV": {"r²SCAN": -0.77, "HSE06": -0.6, "DD-PBE0": -0.12, "HISS": -0.34, "HSE06, relaxed": -0.56}, "of_which_the_images'_correction_in_r²SCAN_eV": 0.14, "a_lower_form_one_hop_away": {"hop": "the proton moves to another O", "barrier_in_r²SCAN_eV": 0.44, "formation_energy_eV": {"r²SCAN": -0.87, "HSE06": -0.65, "DD-PBE0": -0.14, "HISS": -0.33, "HSE06, relaxed": -0.61}}, "to_add_for_a_free_energy_eV": {"for its H, against 0.05 bar of H₂": {"100 °C": 0.43, "250 °C": 0.56}}}, {"charge": "0", "searched_without": "any start from the hydroxyl beside trapped electrons, which with one electron may be a form too, and the lowest", "starting_structures": "2, of which 1 gave electrons to the conduction band", "hydrogen_is": "H on metal", "hydrogen": [{"nearest_O_Å": 2.492, "its_metals": "Zn at 1.76 Å (4 O)", "Bader_charge_e": -0.07}], "from_the_chosen_site_Å": 2.86, "film's_change": {"furthest_move": "Zn by 0.27 Å"}, "formation_energy_eV": {"r²SCAN": 1.96, "HSE06": 2.21, "DD-PBE0": 2.25, "HISS": 2.27, "HSE06, relaxed": 2.18}}, {"charge": "−1", "searched_as": "H⁻ on metal", "starting_structures": "45, of which 4 went to another place or bonding", "hydrogen_is": "H on metal", "hydrogen": [{"nearest_O_Å": 2.65, "its_metals": "Zn at 1.69 Å (3 O), Zn at 1.81 Å (4 O)", "Bader_charge_e": -0.44}], "from_the_chosen_site_Å": 3.55, "film's_change": {"furthest_move": "Zn by 1.63 Å", "move_over_0.5_Å": "3 Zn and 1 O", "bonds_broken": "2 Zn–O", "bonds_made": "1 In–O and 1 Zn–O"}, "atoms_within_3.5_Å_xyz": "H 0.00 0.00 0.00; Zn -0.99 0.24 -1.35; Zn 0.62 0.62 1.58; O -0.65 2.25 -1.24; O -0.73 -0.05 2.76; O 2.31 1.81 0.47; O 2.15 0.15 -2.15; In 1.60 2.14 -1.51; O 2.26 -0.32 2.18; O -2.85 -0.28 -1.45; O -0.60 -0.23 -3.31; In -1.25 3.08 0.61; O 0.33 2.75 2.06; O -2.61 1.83 1.32", "H's_wavenumbers_cm⁻¹": [1424, 715, 624], "highest_filled_Kohn–Sham_level_with_over_8%_on_H,_where_near_or_over_the_valence_edge_eV": {"HISS": -3.29}, "formation_energy_eV": {"r²SCAN": 0.62, "HSE06": 0.37, "DD-PBE0": -0.17, "HISS": -0.01}, "of_which_the_images'_correction_in_r²SCAN_eV": 0.09, "to_add_for_a_free_energy_eV": {"for its H, against 0.05 bar of H₂": {"100 °C": 0.29}}}, {"charge": "−1", "searched_as": "a hydroxyl beside two trapped electrons", "starting_structures": "98, of which 21 went to another place or bonding, 19 gave electrons to the conduction band and 4 trapped their charge elsewhere in the film", "hydrogen_is": "a hydroxyl", "hydrogen": [{"nearest_O_Å": 0.975, "next_O_Å": 1.92, "between_those_O_Å": 2.8, "nearest_O's_metals": "Zn at 2.01 Å (4 O), Zn at 2.06 Å (5 O), In at 2.45 Å (6 O)", "Bader_charge_e": 0.58}], "trapped_electrons": {"of_the_highest_filled_level": "In with 3 O has 23% (and gains 0.74 e), Zn with 3 O has 18% (and gains 0.36 e)", "closest_of_those_metals": "In–Zn at 2.58 Å, against 3.19 in the perfect film"}, "from_the_chosen_site_Å": 2.49, "film's_change": {"furthest_move": "O by 4.13 Å", "move_over_0.5_Å": "1 O and 1 Zn", "bonds_broken": "3 In–O and 2 Zn–O", "bonds_made": "1 In–O and 2 Zn–O"}, "atoms_within_3.5_Å_xyz": "H 0.00 0.00 0.00; O 0.51 -0.22 -0.80; O -1.00 1.30 1.01; Ga -1.62 1.68 -0.70; Zn 2.24 -0.99 -0.12; Zn -0.79 -1.42 -1.85; O 1.95 -0.04 1.58; In 1.05 1.89 1.40; O -1.53 0.48 -2.17; In 0.56 1.26 -2.76; O -0.31 2.76 -1.48; O -0.50 -3.13 0.73", "H's_wavenumbers_cm⁻¹": [3508, 989, 837], "trapped_electrons'_Kohn–Sham_level_eV": {"r²SCAN": -0.82, "HSE06": -1.5, "DD-PBE0": -2.61, "HISS": -2.08, "HSE06, relaxed": -1.52}, "formation_energy_eV": {"r²SCAN": 0.02, "HSE06": -0.19, "DD-PBE0": -0.7, "HISS": -0.49, "HSE06, relaxed": -0.22}, "of_which_the_images'_correction_in_r²SCAN_eV": 0.13, "to_add_for_a_free_energy_eV": {"for its H, against 0.05 bar of H₂": {"100 °C": 0.45}}, "relaxed_at_+1,_in_r²SCAN_at_the_lower_cutoff": {"over_the_form_given_at_+1_eV": 1.28, "film's_furthest_atom_from_its_first_place_Å": 2.61}}], "level_(+1/−1)_from_the_conduction_edge_eV": {"r²SCAN": 0.39, "HSE06": 0.21, "DD-PBE0": -0.29, "HISS": -0.08, "HSE06, relaxed": 0.17}, "that_level_with_each_form_at_−1_eV": {"searched as H⁻ on metal": {"r²SCAN": 0.69, "HSE06": 0.49, "DD-PBE0": -0.02, "HISS": 0.16}, "searched as a hydroxyl beside two trapped electrons": {"r²SCAN": 0.39, "HSE06": 0.21, "DD-PBE0": -0.29, "HISS": -0.08, "HSE06, relaxed": 0.17}}, "that_level_with_the_lower_forms_one_hop_away_eV": {"r²SCAN": 0.45, "HSE06": 0.23, "DD-PBE0": -0.28, "HISS": -0.08, "HSE06, relaxed": 0.2}, "stable_charge_at_the_conduction_edge,_before_any_hop": {"r²SCAN": "+1", "HSE06": "+1", "DD-PBE0": "−1", "HISS": "−1", "HSE06, relaxed": "+1"}, "those_methods_agree_on_it": false, "notes": ["At charge +1, it settled outside the places or the bonding that were searched, and the values are for where it went.", "In the first form at −1, relaxing in HSE06 led to another structure, with a move of 0.6 Å, so that has no value.", "In the first form at −1, it settled outside the places or the bonding that were searched, and the values are for where it went.", "In the first form at −1, the film doesn't go back once the defect is undone, but in r²SCAN stays 0.14 eV over where it began.", "In the second form at −1, the film doesn't go back once the defect is undone, but in r²SCAN stays 1.43 eV over where it began."], "note_on_the_runs": "A run of rough relaxations has up to four, with the time of all and the steps of the longest.", "run_times": ["rough r²SCAN relaxations of a search, in our DFT code, 33 runs (168 to 169 atoms): 51 to 533 s each on 8 vCPUs (AMD EPYC, Intel Xeon).", "relaxations with a learned potential, and not DFT, 2 runs (169 atoms): 7 s each on one shared H100.", "r²SCAN relaxation and single point, in our DFT code, 6 runs (168 to 169 atoms): 305 to 570 s each on 8 vCPUs (AMD EPYC, Intel Xeon).", "single points in HSE06, DD-PBE0, HISS, with the search for lower states, in our DFT code, 4 runs (168 to 169 atoms): 50 to 126 s each on one H200.", "HSE06 relaxation and single point, in our DFT code, 4 runs (168 to 169 atoms): 22 to 44 s each on one H200.", "r²SCAN force constants by finite differences, in our DFT code, 3 runs (169 atoms): 257 to 690 s each on 8 vCPUs (AMD EPYC).", "the molecule H₂ in each method, in our DFT code (2 atoms): 47 s on one H200.", "rough r²SCAN relaxations of a search, in our DFT code, 27 runs (168 to 169 atoms): 231 to 4,077 s each on 4 vCPUs (AMD EPYC, Intel Xeon).", "single points in HSE06, DD-PBE0, HISS, with the search for lower states, in our DFT code (169 atoms): 44 s on one H100.", "HSE06 relaxation and single point, in our DFT code (169 atoms): 25 s on one H100.", "r²SCAN relaxation and single point, in our DFT code (168 atoms): 15 s on one H200.", "single points in r²SCAN, HSE06, DD-PBE0, HISS, with the search for lower states, in our DFT code (168 atoms): 134 s on one H200.", "single points in HSE06, with the search for lower states, in our DFT code (168 atoms): 38 s on one H200."]}